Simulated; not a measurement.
{"capacitor": "A film of polar (Pca2₁) HfO₂ (001), 4 cation planes thick, at the polar bulk's lattice, between Ti-ended TiN(111) electrodes", "model": "It's a periodic stack at 0 K, which starts as one domain with abrupt, coherent interfaces, though the search may move their outermost anions. One slab of the electrode joins the film's top to the next image's bottom, which shorts the capacitor. The cell's area is 78.5 Å², each plane has 6 of the film's cations, and the electrodes are strained onto it. Unless a change is named, the film starts stoichiometric, with each face ending in half of a plane of O, one for each outermost cation. Polarisation is counted from the cubic fluorite's, with every O kept between its two planes of cations.", "method": "Plane-wave PAW DFT in VASP 6.6.1 at 520 eV, with 2 irreducible k-points, Gaussian smearing of 0.15 eV and no spin. For each face the learned potential PET-MAD proposed structures, from a basin-hopping search of the registry and the outermost atoms' places, at one orientation of the electrode. Where it found several low ones, they were ranked by three DFT steps each, in a film of 6 cation planes whose middle was held as in the bulk. The whole stack's atoms and its third cell vector were then relaxed in r²SCAN+rVV10, with PET-MAD proposing the steps. Every other method is a single point on that structure. A barrier is the distance from the Fermi level to the film's band edge, extrapolated to its outermost cations along the straight line of the electrostatic potential at its middle's atoms, whose slope is the field. In a polar (001) fluorite that line is fitted with a tail from each face, which falls to 31% a plane, so its field is the one that the middle would have without the faces' distortions. r²SCAN+rVV10's edges are those of a crystal that repeats the film's middle, on a Γ-centred mesh and without spin–orbit coupling. Each other method's edges are those, moved by its difference from r²SCAN+rVV10 in the bulk. r²SCAN+rVV10, PBEsol, LDA and RPBE, whose gaps are too small, are each self-consistent in the whole stack. The values with HSE06's edges keep r²SCAN+rVV10's potential and Fermi level in the stack. The polarisation is the Berry phase of the crystal that repeats the middle, and the displacement field adds the electrons' response to the film's field, by PBEsol's optical permittivity. A layer's offset is null where it lacks a fifth or more of the bulk's anions. A contact is a pair within 1.2 times the sum of its covalent radii, and isn't a bond where anions lie between two metals.", "known_errors": "These ideal interfaces miss our marks against measured ones, which are rough, oxidised and full of defects. Our 52 barriers with HSE06's edges are a mean of 0.6 eV (28%) off, counting three that we couldn't calculate as wholly wrong, and their changes between electrodes 0.47 eV (94%), with 71% of signs right. In GaN the Fermi level always came out too near the valence band, by up to 1.2 eV. In our own tests, HSE06 in the whole stack differed from its edges alone by a mean of 0.15 eV, and by up to 0.7 (25%). An electrode twice as thick moved two stacks' barriers by up to 0.07 eV (3%), and Quantum ESPRESSO matched VASP's PBEsol barriers to a mean of 0.01 eV (under 1%). The barriers' changes on switching also miss our mark. Eight are a mean of 0.7 eV (130%) from measured ones, which is worse than guessing no change. SrRuO₃'s screening length on BaTiO₃ is 2.1 and 3.4 times two measured ones. An electrode twice as thick moved two stacks' changes by 0.05 eV (14 and 10%). Faces of nearly the same energy can have very different barriers, and the search can miss a lower one. Between HfO₂, Hf₀.₅Zr₀.₅O₂ and ZrO₂ on one electrode, beyond the usual shift between those films, 30% of the barriers differed by over 0.25 eV (14% of their mean), and the worst by 2.5 eV, which can reverse the change on switching. So such a difference may come from the face that was found, and not from the film or electrode.", "numerical_checks": "The relaxation took 7 DFT points, and left a largest force of 0.030 eV/Å. A single point with spin ended with moments of up to 0.29 µB, on Ti, and an energy 0.060 eV a cell lower.", "doubts": ["Some of these results are doubtful; see the notes after them."], "the_film's_bulk": {"lattice": "stress-free", "atoms_in_its_cell": 12, "that_cell's_r²SCAN+rVV10_edges_A": [5.221, 5.012, 5.035], "angles_deg": [90.0, 90.0, 90.0], "gaps_eV": {"r²SCAN+rVV10": 4.95, "PBEsol": 4.36, "LDA": 4.28, "RPBE": 4.54, "TASK": 5.82, "HSE06": 6.12}, "the_polar_phase's_r²SCAN+rVV10_polarisation_across_the_film_uC_per_cm2": 54.8, "its_PBEsol_optical_permittivity": 5.0}, "the_electrodes": {"crystal": "rock-salt TiN", "face": "Ti-ended TiN(111)", "r²SCAN+rVV10_bulk_a_b_c_A": [4.222, 4.222, 4.222], "principal_strains_to_fit_the_film_percent": [1.0, 0.7], "atomic_planes": 7, "atoms_in_its_first_plane": {"Ti": 10}}, "polarised_upwards": {"outcome": "It stays polar, with 102% of the bulk's polarisation across its middle.", "between_the_outermost_cation_planes_A": 7.46, "r²SCAN+rVV10_in_the_middle": {"upward_polarisation_of_its_structure_at_no_field_uC_per_cm2": 55.9, "strain_across_the_film_percent": 0.0}, "r²SCAN+rVV10_cation_planes_from_the_bottom": {"height_A": [0.0, 2.48, 5.0, 7.46], "cations'_offset_above_their_layer's_anions_A": [null, 0.28, 0.29, null], "that_offset_in_the_bulk_A": [0.29, 0.29, 0.29, 0.29], "states_at_the_Fermi_level_per_eV_and_cation": [0.22, 0.012, 0.021, 0.29], "cations'_mean_Bader_charge_e": [2.19, 2.65, 2.64, 1.88]}, "r²SCAN+rVV10_interfaces": {"bottom": {"outermost_cations_to_the_electrode's_first_plane_A": 2.77, "that_plane's_buckling_A": 0.14, "outermost_non-metals'_heights_beyond_those_cations_A": {"O": [1.37, 1.39, 1.46, 1.49, 1.63, 1.67]}, "contacts_from_the_film_to_the_electrode": [{"pair": "O–Ti", "per_nm2": 22.9, "shortest_and_mean_A": [2.06, 2.16]}, {"pair": "Hf–Ti", "per_nm2": 26.7, "shortest_and_mean_A": [2.9, 3.42]}], "Bader_charge_of_the_electrode's_nearer_half_e_per_nm2": 6.31, "outermost_non-metals'_mean_Bader_charges_e": {"O": -1.4}, "search": "PET-MAD relaxed 192 structures, and DFT tried 4. In J/m² over the chosen one they had 0.00, 0.01, 0.04, 0.10 in r²SCAN+rVV10, roughly, and 0.00, 0.03, 0.03, 0.12 on PET-MAD."}, "top": {"outermost_cations_to_the_electrode's_first_plane_A": 2.59, "that_plane's_buckling_A": 0.24, "outermost_non-metals'_heights_beyond_those_cations_A": {"O": [0.45, 0.58, 0.59, 0.94, 1.11, 1.39]}, "contacts_from_the_film_to_the_electrode": [{"pair": "O–Ti", "per_nm2": 12.7, "shortest_and_mean_A": [1.98, 2.12]}, {"pair": "Hf–Ti", "per_nm2": 28.0, "shortest_and_mean_A": [2.85, 3.3]}], "Bader_charge_of_the_electrode's_nearer_half_e_per_nm2": 4.08, "outermost_non-metals'_mean_Bader_charges_e": {"O": -1.34}, "search": "PET-MAD relaxed 192 structures, and DFT tried 4. In J/m² over the chosen one they had 0.10, 0.14, 0.13, 0.00 in r²SCAN+rVV10, roughly, and -0.28, -0.27, -0.26, 0.00 on PET-MAD."}}, "r²SCAN+rVV10_structure": {"formula": "O48Hf24Ti40N30", "cell_A": [[5.221, 0.0, 0.0], [0.0, 15.035, 0.0], [0.654, -1.431, 19.952]], "only_these_atoms_are_printed": "those from 0.7 Å inside the outermost cations' planes to 3.7 Å outside", "atoms_x_y_z_A": "Ti 0.78 5.73 -2.85; Ti 3.44 7.23 -2.84; Ti 3.38 4.21 -2.82; Ti 0.81 14.79 -2.78; Ti 3.42 13.20 -2.78; Ti 0.72 8.72 -2.74; Ti 0.64 2.69 -2.74; Ti 3.32 1.19 -2.73; Ti 3.40 10.24 -2.71; Ti 0.78 11.73 -2.71; O 1.72 7.15 -1.67; O 4.32 5.70 -1.63; O 1.61 1.31 -1.49; O 4.07 2.81 -1.46; O 4.08 8.64 -1.39; O 1.46 4.18 -1.37; Hf 2.58 12.68 -0.05; Hf 5.15 10.09 -0.04; Hf 5.19 0.15 -0.03; Hf 2.48 2.70 -0.03; Hf 2.60 7.73 0.05; Hf 5.20 5.07 0.10; O 0.86 11.74 0.61; O 3.47 1.08 0.66; O 3.48 11.05 0.69; Hf 5.18 2.39 7.22; Hf 2.52 5.38 7.26; Hf 0.25 12.78 7.46; Hf 2.75 14.98 7.56; Hf 2.85 10.00 7.60; Hf 0.11 7.79 7.63; O 4.28 6.12 7.90; O 1.61 1.52 8.03; O 4.15 11.45 8.04; O 1.55 11.46 8.39; O 4.18 1.23 8.56; O 2.99 4.15 8.85; Ti 4.08 5.85 9.88; Ti 4.00 11.83 10.00; Ti 1.38 1.23 10.01; Ti 1.46 13.30 10.04; Ti 4.01 2.80 10.05; Ti 1.41 10.31 10.08; Ti 4.06 14.80 10.09; Ti 1.45 4.28 10.09; Ti 1.45 7.34 10.12; Ti 4.02 8.81 10.12; N 4.87 4.30 11.14; N 2.27 2.75 11.15"}}, "notes_on_the_results": {"doubts": ["The film is too thin to have a bulk-like middle, so no barrier or field is given, and its polarisation is rough."]}, "run_times": ["r²SCAN+rVV10 relaxation of the film's bulk crystal in VASP (12 atoms): 678 s on 32 vCPUs (AMD EPYC).", "r²SCAN+rVV10, PBEsol, LDA, RPBE, TASK band edges of the film's bulk crystal in VASP (12 atoms): 100 s on 32 vCPUs (AMD EPYC).", "HSE06 band edges of the film's bulk crystal in VASP (12 atoms): 1,671 s on 32 vCPUs (AMD EPYC).", "r²SCAN+rVV10 Berry phases and PBEsol optical permittivity of the film's bulk crystal in VASP (12 atoms): 1,045 s on 32 vCPUs (AMD EPYC).", "r²SCAN+rVV10 relaxation of an electrode's bulk crystal in VASP (8 atoms): 752 s on 16 vCPUs (AMD EPYC).", "search for an interface's structure with the learned potential PET-MAD, 2 runs (142 atoms): 451 to 807 s each on 32 vCPUs (AMD EPYC, Intel Xeon).", "first relaxation of a capacitor with the learned potential PET-MAD, 8 runs (142 to 178 atoms): 17 to 28 s each on 8 vCPUs (AMD EPYC).", "r²SCAN+rVV10 relaxation of a capacitor in VASP, with steps from PET-MAD, 8 runs (142 to 178 atoms): 2,510 to 4,596 s each on 32 vCPUs (AMD EPYC, Intel Xeon).", "r²SCAN+rVV10 single point of a capacitor in VASP, with Bader charges by critic2 (142 atoms): 901 s on 32 vCPUs (AMD EPYC).", "PBEsol, LDA, RPBE single points of a capacitor in VASP (142 atoms): 1,345 s on 32 vCPUs (AMD EPYC).", "PBEsol single point of a capacitor in VASP (142 atoms): 1,827 s on 32 vCPUs (AMD EPYC).", "r²SCAN+rVV10 single point of a capacitor with spin in VASP (142 atoms): 2,238 s on 32 vCPUs (AMD EPYC).", "TASK single point of a capacitor in VASP (142 atoms): 1,222 s on 32 vCPUs (AMD EPYC).", "r²SCAN+rVV10 band edges and Berry phase of a crystal that repeats the film's middle in VASP (12 atoms): 88 s on 32 vCPUs (AMD EPYC)."]}